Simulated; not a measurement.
{"formula": "Y4Se3S2", "space_group": "C2/m", "property": "optical response and colour of a metal", "method": {"name": "r²SCAN+rVV10", "program": "dft", "known_error": "In our tests on 21 metals, its reflectance near 633 nm missed the measured one by 4 percentage points in the median, but by 19 to 28 in copper, TiN and AuAl₂, and in an earlier test by 38 in VN."}, "notes": ["The spectrum is that of independent particles, without local fields or spin–orbit coupling. The free electrons' damping isn't calculated, but taken as 0.1 eV. The transitions between bands are smeared by 0.1 eV, and their lifetimes, which would smooth peaks and dips, are left out.", "A reflectance is a flat surface's at normal incidence, and the colour is that of its mirror reflection in daylight. They and ε are means over polarisations. The film is free-standing and has that mean ε, and the sunlight is AM1.5G. The sphere is far smaller than the wavelength, and a value for a range is a mean over photon energy. The dip is the lowest clear local minimum from 390 to 750 nm, and its place is only rough.", "The lowest plasmon is taken as the first energy at which ε₁ rises through zero with an ε₂ under 2, or under 5 if that zero is sharp. The strongest peak of energy loss can lie far higher."], "structure": {"cell": {"a": 13.355, "b": 4.028, "c": 9.906, "beta": 121.43}, "sites": [["Y", "4i", 0.2072, 0, 0.3132], ["Y", "4i", 0.4055, 0, 0.1073], ["Se", "2a", 0, 0, 0], ["Se", "4i", 0.1928, 0, 0.7913], ["S", "4i", 0.3916, 0, 0.6096]], "relaxed_in": "r²SCAN+rVV10", "starting_structure": "a calculated one from the Alexandria database"}, "values": {"unscreened_plasma_energy_of_free_electrons_eV": 3.43, "least_unscreened_plasma_energy_over_polarisations_eV": 2.96, "polarisation_of_plasmon_and_onset": "in the direction in which the crystal conducts best", "lowest_plasmon_eV": 1.75, "interband_onset_eV": null, "width_of_clear_window_above_plasmon_eV": 1.43, "reflectance_percent": {"450 nm": 14, "550 nm": 7, "633 nm": 8, "650 nm": 13}, "permittivity_at_633_nm": {"ε1": 0.88, "ε2": 1.0}, "dip_in_reflectance": {"wavelength_nm": 600, "reflectance_percent": 4}, "interband_ε2": {"0.5 eV": 15, "0.75 eV": 9.1, "1 eV": 8.8, "1.25 eV": 4.5, "1.5 eV": 2.3, "2 eV": 0.83, "3 eV": 0.75, "5 eV": 6.5}, "colour_CIELAB": {"L*": 32, "a*": 7, "b*": -19, "C*": 20}, "sunlight_absorbed_by_an_opaque_piece_percent": 59, "daylight_through_a_10_nm_film_percent": 90, "width_of_hyperbolic_range_eV": 0.0, "absorption_of_a_small_sphere_in_water_um2_per_um3": {"400 to 700 nm": 6.7, "700 to 1350 nm": 30}, "mean_interband_ε2_from_800_to_2500_nm": 7.4}, "ground_state": {"method": "r²SCAN+rVV10", "program": "dft", "energy_above_hull_meV_per_atom": 36, "magnetic_order": "none"}, "notes_on_the_results": {"notes": ["The free electrons' plasma energy is 3.43 eV (3.9 along b, 3.4 nearly perpendicular to the bc plane and 3.0 at 9° from c). The plasmon is given for light polarised in the direction in which the crystal conducts best. With the transitions between bands, the lowest plasmon lies at 1.75 eV, where that polarisation's ε₁ rises through zero and ε₂, with the free electrons' part, is 1.2.", "Up to 8 eV, the mean ε₂ of the transitions between bands has a local peak of 7.4 at 6.7 eV. For light polarised in the direction in which the crystal conducts best, the ε₂ of the transitions between bands is already over 1 at 0.3 eV, the lowest energy that is looked at, so no onset is given. But it falls under 1 higher up. Counting only energies below 5 eV, it stays there longest from 1.49 eV, and that stretch ends at 3.17 eV. It stays under 1 from the plasmon up to 3.17 eV, which is a clear window of 1.43 eV.", "At 633 nm, by axis, ε is 0.05 + 0.98i at 11° from c, 1.3 + 1.1i along b and 1.3 + 0.94i at 43° from a. Depending on the polarisation, the reflectance runs from 4 to 16%, a contrast of 12 points.", "Between 0.5 and 5 eV, a small sphere of it in water absorbs with its most prominent peak at 1.45 eV, where its cross-section for each volume is 62 μm² per μm³ and ε is −3.1 + 1.5i for the polarisation that absorbs most. The sphere's plasmon needs ε₁ near −3.5 and a small ε₂.", "From 7.36 eV to 7.66 eV, ε₁ is negative for one polarisation and positive for another, and that is the widest of several such stretches. But to count as hyperbolic it has to be larger in size than ε₂ in both, and no such range is 0.05 eV wide. Within that stretch it comes nearest at 7.49 eV, where ε is −0.72 + 7.7i at 60° from a and 0.60 + 6.5i along b."]}, "run_times": {"this_property": ["r²SCAN+rVV10 single point with independent-particle optics (9 atoms, 288 k-points, 137 bands, k·p interpolation between the k-points): 51 s on 16 vCPUs (AMD EPYC)."]}}